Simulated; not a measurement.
{"formula": "ScNi3Si2", "space_group": "C2/m", "property": "Bader charges", "method": {"name": "r²SCAN, with Bader's analysis of the density", "program": "our DFT code", "known_error": "In our tests on over 100 crystals, our DFT code's and VASP's mean charges of an element differed by 0.01 e in the median, and by about 0.3 e at most, in perchlorates, where our DFT code's match a calculation with all the electrons."}, "notes": ["Sites are numbered by element in the order of the structure's list, and are given only where an element's atoms differ by 0.05 e or more.", "A Bader charge is not an oxidation state: in a salt it's usually smaller, and in an alloy it also counts how the atoms share the space.", "Our own script averages the atoms' charges, and gives any maximum of the density on a bond between two like atoms of a non-metal or metalloid to those atoms.", "Electrons between the atoms, as in an electride, count as an atom's unless the density has a maximum there."], "caution": "The crystal's structure or ground state is in some doubt; see the notes after the results.", "structure": {"cell": {"a": 14.938, "b": 3.65, "c": 9.024, "beta": 108.02}, "sites": [["Sc", "2a", 0, 0, 0], ["Sc", "4i", 0.1556, 0, 0.6962], ["Ni", "2d", 0, 0.5, 0.5], ["Ni", "4i", 0.0437, 0, 0.3369], ["Ni", "4i", 0.2159, 0, 0.3924], ["Ni", "4i", 0.3202, 0, 0.0308], ["Ni", "4i", 0.38, 0, 0.8015], ["Si", "4i", 0.199, 0, 0.133], ["Si", "4i", 0.3616, 0, 0.5461], ["Si", "4i", 0.463, 0, 0.2203]], "relaxed_in": "r²SCAN", "starting_structure": "a calculated one from the Alexandria database"}, "values": {"mean_charges_e": {"Sc": 1.64, "Ni": -0.58, "Si": 0.05}, "charges_of_unlike_sites_e": {"Ni1": -0.56, "Ni2": -0.52, "Ni3": -0.62, "Ni4": -0.62, "Ni5": -0.55, "Si1": 0.05, "Si2": 0.26, "Si3": -0.17}, "mean_basin_volumes_Å3": {"Sc": 10.6, "Ni": 13.3, "Si": 13.8}}, "ground_state": {"method": "r²SCAN", "program": "our DFT code", "energy_above_hull_meV_per_atom": 7, "magnetic_order": "ferromagnetic", "kind_of_order_is_decided_in_this_method": false}, "notes_on_the_results": {"notes": ["The remaining notes are on the crystal's structure and ground state.", "The magnetic order is undecided, since the lowest states are too close to rank with confidence. DFT often gives a metal weak moments that the real one lacks, so this one's may not be real."]}, "run_times": {"this_property": ["Our DFT code, r²SCAN single point with Bader charges (18 atoms, 432 k-points, spin-polarised): 2.6 min on 16 vCPUs (AMD EPYC)."]}}